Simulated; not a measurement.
{"formula": "Ba2PdP2", "space_group": "C2/m", "property": "plasma frequency and Fermi velocity", "method": {"name": "r²SCAN+rVV10", "program": "The DFT code and BoltzTraP2 26.3.1", "known_error": "In our tests on 28 metals, its plasma frequencies missed the measured ones by 13% in the median and were mostly too high, most of all in the magnets Fe and FeSn, at 1.7 and 2.6 times the measured."}, "notes": ["BoltzTraP2 interpolated the bands from 551 irreducible k-points. The sums over the Fermi surface are at 300 K, without spin–orbit coupling. The plasma frequency is Drude's, unscreened. All electrons are taken to have one mean free path λ, which isn't calculated. Correlations that make electrons heavier are left out."], "values": {"plasma_frequency_eV": 2.0, "rms_fermi_velocity_1e5_m_per_s": 2.76, "resistivity_times_mean_free_path_1e-16_ohm_m2": 39.1, "lowest_plasma_frequency_eV": 0.95, "highest_plasma_frequency_eV": 3.1, "resistivity_times_mean_free_path_along_best_axis_1e-16_ohm_m2": 18.5, "resistivity_times_mean_free_path_along_worst_axis_1e-16_ohm_m2": 140}, "structure": {"cell": {"a": 11.837, "b": 4.18, "c": 11.245, "beta": 107.97}, "sites": [["Ba", "4i", 0.0871, 0, 0.4036], ["Ba", "4i", 0.2974, 0, 0.8585], ["Pd", "4i", 0.4317, 0, 0.1746], ["P", "4i", 0.0331, 0, 0.9165], ["P", "4i", 0.3511, 0, 0.3497]], "relaxed_in": "r²SCAN+rVV10", "starting_structure": "a calculated one from the Alexandria database"}, "ground_state": {"method": "r²SCAN+rVV10", "program": "dft", "energy_above_hull_meV_per_atom": 58, "magnetic_order": "none"}, "notes_on_the_results": {"notes": ["The plasma frequency is 3.10 eV along b, 1.19 at 8° from a and 0.95 at 8° from the normal to the ab plane, with a root mean square of 2.00. On their own k-mesh, these sums have 0.53 states per eV and atom at the Fermi level.", "The resistivity times λ is 18.5 × 10⁻¹⁶ Ω m² along b, 64.0 at 2° from a and 140 at 2° from the normal to the ab plane, with a harmonic mean of 39.1."]}, "run_times": {"this_property": ["r²SCAN+rVV10 single point with band energies, 5 runs (10 atoms, 180 k-points): from 10 s (bands at 85 k-points) to 26 s (bands at 320 k-points) on 16 vCPUs, summing to 89 s.", "BoltzTraP2, band interpolation and Boltzmann transport, 3 runs (10 atoms, 5 bands): from 3 s (85 irreducible k-points) to 4 s (551 irreducible k-points) on 4 vCPUs (AMD EPYC), summing to 10 s.", "Together these used 24 vCPU-minutes."]}}